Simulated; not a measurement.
{"formula": "Ca6Au3Zn", "space_group": "P2_1/m", "property": "electric field gradients and quadrupole couplings", "method": {"name": "r²SCAN", "program": "dft", "known_error": "These runs use's own PAW data, which differ from the ground state's."}, "notes": ["The gradients are for atoms at rest. Vzz is the tensor's principal value of largest size. A coupling is the size of eQVzz/h, for the isotope's tabulated quadrupole moment Q (Stone, IAEA, INDC(NDS)-0833, 2021). A site's number counts its element's sites in the structure's order.", "Spin–orbit coupling is left out, which can move the gradients at and beside Au. In our tests it moved some heavy elements' by next to nothing, and Bi's in Bi₂Se₃ by over half."], "caution": "Some of these results are doubtful; see the notes after them.", "structure": {"cell": {"a": 10.932, "b": 4.39, "c": 12.986, "beta": 110.87}, "sites": [["Ca", "2e", 0.0249, 0.25, 0.3886], ["Ca", "2e", 0.0744, 0.25, 0.9094], ["Ca", "2e", 0.3945, 0.25, 0.573], ["Ca", "2e", 0.658, 0.25, 0.9033], ["Ca", "2e", 0.6595, 0.25, 0.2018], ["Ca", "2e", 0.7533, 0.25, 0.6754], ["Au", "2e", 0.1431, 0.25, 0.1639], ["Au", "2e", 0.3989, 0.25, 0.9653], ["Au", "2e", 0.802, 0.25, 0.4636], ["Zn", "2e", 0.4144, 0.25, 0.285]], "relaxed_in": "r²SCAN", "starting_structure": "a calculated one from the Alexandria database"}, "values": {"sites": {"Ca1": {"Vzz_1e21_V_per_m2": 0.54, "asymmetry": 0.95, "isotope": "43Ca", "quadrupole_coupling_size_MHz": 0.536, "highest_NQR_line_MHz": 0.104}, "Ca2": {"Vzz_1e21_V_per_m2": -1.13, "asymmetry": 0.92, "isotope": "43Ca", "quadrupole_coupling_size_MHz": 1.11, "highest_NQR_line_MHz": 0.217}, "Ca3": {"Vzz_1e21_V_per_m2": 1.91, "asymmetry": 0.14, "isotope": "43Ca", "quadrupole_coupling_size_MHz": 1.89, "highest_NQR_line_MHz": 0.403}, "Ca4": {"Vzz_1e21_V_per_m2": 1.41, "asymmetry": 0.38, "isotope": "43Ca", "quadrupole_coupling_size_MHz": 1.39, "highest_NQR_line_MHz": 0.294}, "Ca5": {"Vzz_1e21_V_per_m2": -1.71, "asymmetry": 0.61, "isotope": "43Ca", "quadrupole_coupling_size_MHz": 1.68, "highest_NQR_line_MHz": 0.347}, "Ca6": {"Vzz_1e21_V_per_m2": 1.55, "asymmetry": 0.52, "isotope": "43Ca", "quadrupole_coupling_size_MHz": 1.53, "highest_NQR_line_MHz": 0.319}, "Au1": {"Vzz_1e21_V_per_m2": -15.8, "asymmetry": 0.28, "Vzz_axis": "along a", "isotope": "197Au", "quadrupole_coupling_size_MHz": 209, "highest_NQR_line_MHz": 106}, "Au2": {"Vzz_1e21_V_per_m2": -18.8, "asymmetry": 0.86, "Vzz_axis": "at 83° to its shortest bond (to Ca)", "isotope": "197Au", "quadrupole_coupling_size_MHz": 249, "highest_NQR_line_MHz": 139}, "Au3": {"Vzz_1e21_V_per_m2": -9.6, "asymmetry": 0.34, "Vzz_axis": "towards a neighbouring Ca", "isotope": "197Au", "quadrupole_coupling_size_MHz": 127, "highest_NQR_line_MHz": 64.7}, "Zn": {"Vzz_1e21_V_per_m2": -0.46, "asymmetry": 0.13, "isotope": "67Zn", "quadrupole_coupling_size_MHz": 1.35, "highest_NQR_line_MHz": 0.404}}}, "ground_state": {"method": "r²SCAN", "program": "dft", "energy_above_hull_meV_per_atom": 79, "magnetic_order": "none"}, "notes_on_the_results": {"notes": ["By Löwdin's projections in the DFT code, Au1's d orbitals hold 9.70 electrons, and dxy + dx²−y² − (dxz + dyz)/2 − dz² is −0.01, with z along the axis of Vzz; Au2's d orbitals hold 9.71 electrons, and dxy + dx²−y² − (dxz + dyz)/2 − dz² is −0.01, with z along the axis of Vzz; Au3's d orbitals hold 9.69 electrons, and dxy + dx²−y² − (dxz + dyz)/2 − dz² is 0.00, with z along the axis of Vzz. These counts move charge from anions to cations, so they compare only between sites with like neighbours, and to about 0.03 electron. A positive imbalance makes Vzz more positive, but uneven p orbitals, which aren't counted, often outweigh it.", "The gradient at Au1, Au2 and Au3 is less sure than the known error says. Those of linear gold(I) were 11 to 38% too small, and those of square-planar gold(III) up to 1.9 mm/s off, most of all where the measured one is near zero.", "At Ca1, Ca2, Ca3, Ca4, Ca5, Ca6 and Zn, a coarser mesh of k-points may change the gradient by up to a quarter, or by 0.04 × 10²¹ V/m² where it is small.", "Where the asymmetry is near 1, Vzz's sign and axis say little."]}, "run_times": {"this_property": ["r²SCAN single point with electric field gradients (20 atoms, 320 k-points): 3.6 min on 16 vCPUs (Intel Xeon).", "r²SCAN single point with electric field gradients on a coarser k-mesh as a check (20 atoms, 160 k-points): 3.4 min on 4 vCPUs (Intel Xeon).", "r²SCAN single point (20 atoms, 160 k-points): 25 s on 16 vCPUs (AMD EPYC).", "Together these used 78 vCPU-minutes."]}}